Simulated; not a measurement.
{"material": "amorphous Sc₂O₃ on Si", "family": "amorphous oxides melted in DFT on cubic channels", "design": {"channel": "Si", "host": "Sc", "guest": null, "share": 0.4, "nitrogen": 0}, "what": "one periodic stack of amorphous Sc₂O₃ and Si(001), with two interfaces", "formula": "Sc46O85Si88", "method": "A stack is periodic, with two abrupt interfaces on Si(001), and has no native oxide, interlayer, hydrogen or fixed charge. The insulator has just enough extra anions to take the electrons of the faces' cut bonds. The insulator was first melted and quenched between the faces by the learned potential PET-MAD. It was melted again by Langevin dynamics in r²SCAN (420 eV, Γ point, steps of 3 fs, every mass set to 25 u), for 3.6 ps at 4500 K, and cooled over 8.1 ps. The channel was held as the potential had left it, and its outer three planes were freed below 1100 K. Then r²SCAN relaxed it for up to about eight steps at one k-point, with the channel's inner planes held, and lined up the two sides by the potentials at their atoms. The insulator's edges are medians over 6 cells of the glass alone, which PET-MAD quenched and r²SCAN relaxed. They are from PBE0 with 1/ε∞ of exact exchange, in one snapshot of PET-MAD's zero-point and 300 K vibrations. The channel's edges are HSE06's at r²SCAN's lattice, with the valence edge raised as spin–orbit coupling raises r²SCAN's. The code is our DFT code, but for the channel's lattice and spin–orbit shift and the glass's ε∞, which are VASP's.", "check_against_measurements": {"summary": "This method failed its check, on eight pairs whose measured values were already known, all by internal photoemission in one group. The insulator's conduction edge over the channel's valence edge was 0.46 eV off about its mean miss (root mean square), where 0.35 was asked. The same stacks gave about 0.6 without the DFT melt, and one value for every pair would give 0.22. The edge lay 0.4 eV too low on silicon, on average, with ZrO₂'s 0.9 eV too low, and 0.4 eV too high on Ge and GaAs. Barriers for holes weren't scored. The channel's gap, which the barrier for electrons subtracts, is unchecked, as are the density, the permittivity and the bonds.", "properties": {}}, "caveats": ["The channel's faces keep much of the shape that the potential gave them. In trials, about three quarters of silicon's bonds to the insulator outlasted the DFT melt, and a third of Ge's and GaAs's. A silica-rich glass may melt only in part, as half or more of a silica layer's bonds outlasted it too.", "A stack has a gap if r²SCAN gives it over 0.3 eV at its one k-point. The others are averaged in, and the mean is unsound if they are the majority.", "By our own rule, a cell is partly crystallised if its cations' strongest Bragg peak is over half a perfect crystal's. Glassy ones have 0.15 to 0.4 of it, and some lie between.", "The hybrid's gaps of these glasses can miss those of real films by about 2 eV either way. Silica's is 9.9 eV against a measured 8.9 (Afanas'ev and Stesmans, 2000)."], "against_photoemission": "In this design's mean, the insulator's conduction edge over the channel's valence edge is 0.57 eV below one group's measured value, and the barrier for holes is 0.70 eV above what follows from that group's gap of the insulator. Without the DFT melt, the insulator's conduction edge over the channel's valence edge is 0.62 eV below one group's measured value, and the barrier for holes is 0.74 eV above what follows from that group's gap of the insulator.", "this_stack": {"electron_barrier_ev": 1.392, "hole_barrier_ev": 3.268, "r2scan_gap_at_one_k_point_ev": 1.118}, "mean_of_all_stacks": {"electron_barrier_ev": 1.412, "hole_barrier_ev": 3.248, "percent_with_a_gap": 100.0}, "partly_crystallised": false, "strongest_bragg_peak_of_the_cations": 0.373, "mean_atom_of_the_channel_faces": {"bonds_to_insulator_anions": 2.062, "bonds_to_insulator_cations": 0.0, "bonds_along_the_face": 0.0, "share_with_under_four_bonds": 0.0}, "largest_force_left_ev_angstrom": 0.042, "without_the_dft_melt": {"electron_barrier_ev": 1.49, "hole_barrier_ev": 3.17}, "share_of_face_bonds_that_outlasted_the_dft_melt": 0.62, "share_of_insulator_bonds_that_outlasted_it": 0.16, "oxygen_oxygen_bonds": 0, "structure_from_learned_potential": {"lattice_angstrom": [[10.88, 0.0, 0.0], [0.0, 10.88, 0.0], [0.0, 0.0, 30.154]], "sites_fractional": [["Si", 0.9902, 0.9837, 0.454], ["Si", 0.2921, 0.2711, 0.4486], ["Si", 0.0353, 0.5158, 0.4538], ["Si", 0.2355, 0.7331, 0.4583], ["Si", 0.5269, 0.0236, 0.4525], ["Si", 0.7302, 0.2347, 0.4502], ["Si", 0.5042, 0.4746, 0.4536], ["Si", 0.7764, 0.7767, 0.4528], ["Si", 0.1384, 0.3771, 0.4072], ["Si", 0.3854, 0.1229, 0.4041], ["Si", 0.1294, 0.8712, 0.4085], ["Si", 0.3851, 0.6267, 0.4133], ["Si", 0.6306, 0.3731, 0.4025], ["Si", 0.8793, 0.1253, 0.4089], ["Si", 0.6333, 0.8795, 0.4076], ["Si", 0.8828, 0.6246, 0.4098], ["Si", 0.0038, 0.2527, 0.3633], ["Si", 0.2508, 0.999, 0.3621], ["Si", 0.0021, 0.7504, 0.3619], ["Si", 0.2588, 0.5067, 0.3626], ["Si", 0.5025, 0.2513, 0.3587], ["Si", 0.7546, 0.004, 0.3612], ["Si", 0.5022, 0.7524, 0.3641], ["Si", 0.7563, 0.5046, 0.3616], ["Si", 0.125, 0.125, 0.3157], ["Si", 0.375, 0.375, 0.3157], ["Si", 0.125, 0.625, 0.3157], ["Si", 0.375, 0.875, 0.3157], ["Si", 0.625, 0.125, 0.3157], ["Si", 0.875, 0.375, 0.3157], ["Si", 0.625, 0.625, 0.3157], ["Si", 0.875, 0.875, 0.3157], ["Si", 0.0, 0.0, 0.2706], ["Si", 0.25, 0.25, 0.2706], ["Si", 0.0, 0.5, 0.2706], ["Si", 0.25, 0.75, 0.2706], ["Si", 0.5, 0.0, 0.2706], ["Si", 0.75, 0.25, 0.2706], ["Si", 0.5, 0.5, 0.2706], ["Si", 0.75, 0.75, 0.2706], ["Si", 0.125, 0.375, 0.2255], ["Si", 0.375, 0.125, 0.2255], ["Si", 0.125, 0.875, 0.2255], ["Si", 0.375, 0.625, 0.2255], ["Si", 0.625, 0.375, 0.2255], ["Si", 0.875, 0.125, 0.2255], ["Si", 0.625, 0.875, 0.2255], ["Si", 0.875, 0.625, 0.2255], ["Si", 0.0, 0.25, 0.1804], ["Si", 0.25, 0.0, 0.1804], ["Si", 0.0, 0.75, 0.1804], ["Si", 0.25, 0.5, 0.1804], ["Si", 0.5, 0.25, 0.1804], ["Si", 0.75, 0.0, 0.1804], ["Si", 0.5, 0.75, 0.1804], ["Si", 0.75, 0.5, 0.1804], ["Si", 0.125, 0.125, 0.1353], ["Si", 0.375, 0.375, 0.1353], ["Si", 0.125, 0.625, 0.1353], ["Si", 0.375, 0.875, 0.1353], ["Si", 0.625, 0.125, 0.1353], ["Si", 0.875, 0.375, 0.1353], ["Si", 0.625, 0.625, 0.1353], ["Si", 0.875, 0.875, 0.1353], ["Si", 0.997, 0.006, 0.0907], ["Si", 0.2528, 0.2458, 0.0896], ["Si", 0.9995, 0.4991, 0.0908], ["Si", 0.2524, 0.7491, 0.0879], ["Si", 0.5019, 0.9993, 0.0871], ["Si", 0.7496, 0.2516, 0.0865], ["Si", 0.4973, 0.5032, 0.0884], ["Si", 0.7424, 0.758, 0.0922], ["Si", 0.1289, 0.3764, 0.0462], ["Si", 0.3731, 0.1189, 0.0409], ["Si", 0.1239, 0.8826, 0.0474], ["Si", 0.3755, 0.6263, 0.0386], ["Si", 0.6233, 0.3819, 0.0417], ["Si", 0.881, 0.1277, 0.0401], ["Si", 0.6312, 0.8776, 0.0403], ["Si", 0.862, 0.6251, 0.052], ["Si", 0.0327, 0.237, 0.9978], ["Si", 0.2237, 0.0114, 0.9944], ["Si", 0.9793, 0.7599, 0.0121], ["Si", 0.263, 0.4749, 0.9951], ["Si", 0.4754, 0.2731, 0.9995], ["Si", 0.7907, 0.9733, 0.9944], ["Si", 0.5238, 0.7353, 0.9943], ["Si", 0.7346, 0.5315, 0.9987], ["O", 0.9708, 0.0975, 0.8308], ["O", 0.3619, 0.8446, 0.6143], ["Sc", 0.8726, 0.0285, 0.8804], ["Sc", 0.5293, 0.5243, 0.7004], ["O", 0.9936, 0.1777, 0.5899], ["O", 0.273, 0.1724, 0.578], ["Sc", 0.3026, 0.0381, 0.6264], ["O", 0.5318, 0.5714, 0.7693], ["O", 0.6278, 0.6287, 0.9826], ["O", 0.2002, 0.1762, 0.8647], ["O", 0.2465, 0.7392, 0.8858], ["O", 0.4154, 0.3825, 0.7213], ["Sc", 0.6758, 0.2835, 0.6128], ["Sc", 0.3478, 0.8288, 0.6909], ["O", 0.1954, 0.4393, 0.6534], ["O", 0.7335, 0.156, 0.8638], ["O", 0.1025, 0.4033, 0.8687], ["O", 0.1314, 0.6248, 0.4732], ["Sc", 0.4254, 0.1618, 0.5383], ["O", 0.0246, 0.9056, 0.8842], ["Sc", 0.9421, 0.7441, 0.8379], ["Sc", 0.6395, 0.2045, 0.802], ["O", 0.559, 0.822, 0.7721], ["O", 0.137, 0.5316, 0.7342], ["Sc", 0.4132, 0.4163, 0.7918], ["O", 0.7044, 0.2975, 0.7528], ["Sc", 0.6245, 0.121, 0.9137], ["O", 0.8301, 0.3177, 0.6515], ["O", 0.0121, 0.6463, 0.8908], ["O", 0.6936, 0.6329, 0.6989], ["Sc", 0.8329, 0.8087, 0.682], ["O", 0.8355, 0.6288, 0.7997], ["Sc", 0.8725, 0.9821, 0.7802], ["Sc", 0.3922, 0.8662, 0.8955], ["O", 0.0647, 0.2579, 0.6932], ["O", 0.0566, 0.0276, 0.5003], ["O", 0.3017, 0.7808, 0.754], ["O", 0.9632, 0.3415, 0.7791], ["O", 0.7119, 0.7302, 0.4979], ["Sc", 0.7931, 0.7606, 0.5584], ["O", 0.8273, 0.4992, 0.9587], ["O", 0.8933, 0.8631, 0.9851], ["Sc", 0.1282, 0.7342, 0.7517], ["O", 0.2118, 0.7083, 0.6675], ["O", 0.5303, 0.9979, 0.8824], ["O", 0.1282, 0.3639, 0.5718], ["O", 0.0312, 0.8672, 0.7903], ["Sc", 0.051, 0.5426, 0.559], ["Sc", 0.9969, 0.5159, 0.9376], ["O", 0.0794, 0.638, 0.807], ["O", 0.0134, 0.3093, 0.9501], ["O", 0.5796, 0.5008, 0.4996], ["O", 0.05, 0.6778, 0.9744], ["O", 0.7819, 0.3076, 0.4919], ["O", 0.6367, 0.8663, 0.5842], ["O", 0.915, 0.0981, 0.7327], ["O", 0.304, 0.2106, 0.6657], ["O", 0.3603, 0.3623, 0.9824], ["Sc", 0.5318, 0.4889, 0.5673], ["O", 0.8027, 0.884, 0.8455], ["O", 0.47, 0.8015, 0.9517], ["O", 0.1386, 0.1352, 0.9795], ["O", 0.7877, 0.8451, 0.7447], ["Sc", 0.1322, 0.9849, 0.8331], ["O", 0.5959, 0.1834, 0.6622], ["O", 0.4696, 0.9877, 0.5009], ["O", 0.7324, 0.1112, 0.5949], ["O", 0.9047, 0.4884, 0.7064], ["Sc", 0.4215, 0.7059, 0.7997], ["Sc", 0.1088, 0.8616, 0.541], ["Sc", 0.6009, 0.9604, 0.7329], ["O", 0.972, 0.5065, 0.62], ["O", 0.1696, 0.0982, 0.7759], ["Sc", 0.0952, 0.8418, 0.6408], ["O", 0.6021, 0.4635, 0.643], ["Sc", 0.6017, 0.019, 0.6281], ["O", 0.6912, 0.0313, 0.7864], ["O", 0.9281, 0.8778, 0.5609], ["O", 0.7237, 0.4412, 0.5731], ["O", 0.1949, 0.4862, 0.9461], ["O", 0.4961, 0.2991, 0.5742], ["O", 0.1944, 0.9559, 0.6805], ["O", 0.4593, 0.0366, 0.5853], ["O", 0.5359, 0.223, 0.955], ["O", 0.2634, 0.2038, 0.4956], ["O", 0.8937, 0.6169, 0.5417], ["Sc", 0.8644, 0.2864, 0.722], ["O", 0.2534, 0.3163, 0.7832], ["Sc", 0.1751, 0.2956, 0.9131], ["Sc", 0.2201, 0.3623, 0.7141], ["O", 0.9888, 0.4469, 0.4984], ["Sc", 0.6014, 0.732, 0.6351], ["Sc", 0.1202, 0.1925, 0.5417], ["O", 0.6205, 0.1383, 0.4671], ["Sc", 0.2964, 0.3431, 0.6075], ["O", 0.2669, 0.8029, 0.5049], ["Sc", 0.346, 0.1384, 0.8101], ["Sc", 0.0909, 0.2575, 0.8152], ["Sc", 0.6946, 0.6828, 0.7623], ["Sc", 0.0139, 0.3232, 0.6298], ["O", 0.5036, 0.6751, 0.5793], ["O", 0.349, 0.4998, 0.582], ["O", 0.4501, 0.6719, 0.6721], ["O", 0.2429, 0.9319, 0.9491], ["Sc", 0.1168, 0.7955, 0.9245], ["O", 0.4816, 0.1117, 0.7622], ["O", 0.66, 0.8878, 0.6719], ["Sc", 0.091, 0.0862, 0.7155], ["O", 0.7667, 0.0277, 0.9442], ["O", 0.1356, 0.7033, 0.5834], ["Sc", 0.6172, 0.9048, 0.8348], ["Sc", 0.9654, 0.5164, 0.7688], ["Sc", 0.4703, 0.8599, 0.5559], ["Sc", 0.0724, 0.5722, 0.6735], ["O", 0.3343, 0.5537, 0.8242], ["O", 0.1493, 0.9644, 0.5909], ["Sc", 0.4571, 0.1935, 0.702], ["O", 0.3966, 0.3719, 0.4655], ["O", 0.0011, 0.737, 0.698], ["Sc", 0.1811, 0.5782, 0.8587], ["O", 0.7841, 0.6964, 0.6244], ["O", 0.3139, 0.9691, 0.8383], ["O", 0.9358, 0.9401, 0.6526], ["O", 0.8862, 0.8768, 0.4661], ["O", 0.5029, 0.7704, 0.8537], ["Sc", 0.8957, 0.0303, 0.5966], ["Sc", 0.7932, 0.513, 0.6491], ["Sc", 0.3191, 0.6598, 0.6125], ["O", 0.4483, 0.9927, 0.6836], ["O", 0.4789, 0.2758, 0.8271], ["Sc", 0.7856, 0.4802, 0.5141]]}, "structure_after_r2scan_melt": {"lattice_angstrom": [[10.88, 0.0, 0.0], [0.0, 10.88, 0.0], [0.0, 0.0, 30.154]], "sites_fractional": [["Si", 0.9861, 0.9889, 0.4546], ["Si", 0.2636, 0.2813, 0.4547], ["Si", 0.0279, 0.5318, 0.4531], ["Si", 0.243, 0.7395, 0.456], ["Si", 0.5211, 0.0283, 0.4565], ["Si", 0.7326, 0.2305, 0.4461], ["Si", 0.4868, 0.4751, 0.4528], ["Si", 0.7683, 0.7817, 0.4487], ["Si", 0.1246, 0.384, 0.4064], ["Si", 0.3755, 0.1334, 0.4111], ["Si", 0.1315, 0.8779, 0.4098], ["Si", 0.3826, 0.6262, 0.4103], ["Si", 0.6194, 0.3717, 0.4037], ["Si", 0.8821, 0.1251, 0.4067], ["Si", 0.6199, 0.8877, 0.4076], ["Si", 0.8756, 0.6301, 0.4081], ["Si", 0.0028, 0.2535, 0.3617], ["Si", 0.2524, 0.0062, 0.3643], ["Si", 0.0045, 0.7542, 0.3617], ["Si", 0.2539, 0.5024, 0.3609], ["Si", 0.4972, 0.2499, 0.3599], ["Si", 0.7518, 0.003, 0.361], ["Si", 0.5013, 0.7542, 0.3628], ["Si", 0.7498, 0.5013, 0.3629], ["Si", 0.125, 0.125, 0.3157], ["Si", 0.375, 0.375, 0.3157], ["Si", 0.125, 0.625, 0.3157], ["Si", 0.375, 0.875, 0.3157], ["Si", 0.625, 0.125, 0.3157], ["Si", 0.875, 0.375, 0.3157], ["Si", 0.625, 0.625, 0.3157], ["Si", 0.875, 0.875, 0.3157], ["Si", 0.0, 0.0, 0.2706], ["Si", 0.25, 0.25, 0.2706], ["Si", 0.0, 0.5, 0.2706], ["Si", 0.25, 0.75, 0.2706], ["Si", 0.5, 0.0, 0.2706], ["Si", 0.75, 0.25, 0.2706], ["Si", 0.5, 0.5, 0.2706], ["Si", 0.75, 0.75, 0.2706], ["Si", 0.125, 0.375, 0.2255], ["Si", 0.375, 0.125, 0.2255], ["Si", 0.125, 0.875, 0.2255], ["Si", 0.375, 0.625, 0.2255], ["Si", 0.625, 0.375, 0.2255], ["Si", 0.875, 0.125, 0.2255], ["Si", 0.625, 0.875, 0.2255], ["Si", 0.875, 0.625, 0.2255], ["Si", 0.0, 0.25, 0.1804], ["Si", 0.25, 0.0, 0.1804], ["Si", 0.0, 0.75, 0.1804], ["Si", 0.25, 0.5, 0.1804], ["Si", 0.5, 0.25, 0.1804], ["Si", 0.75, 0.0, 0.1804], ["Si", 0.5, 0.75, 0.1804], ["Si", 0.75, 0.5, 0.1804], ["Si", 0.125, 0.125, 0.1353], ["Si", 0.375, 0.375, 0.1353], ["Si", 0.125, 0.625, 0.1353], ["Si", 0.375, 0.875, 0.1353], ["Si", 0.625, 0.125, 0.1353], ["Si", 0.875, 0.375, 0.1353], ["Si", 0.625, 0.625, 0.1353], ["Si", 0.875, 0.875, 0.1353], ["Si", 0.0047, 0.9926, 0.0898], ["Si", 0.2469, 0.2532, 0.0888], ["Si", 0.9976, 0.4986, 0.0901], ["Si", 0.2577, 0.7399, 0.0888], ["Si", 0.5043, 0.0, 0.0864], ["Si", 0.7541, 0.2452, 0.0869], ["Si", 0.5042, 0.4944, 0.0901], ["Si", 0.7428, 0.7573, 0.091], ["Si", 0.1186, 0.3766, 0.0413], ["Si", 0.3726, 0.1241, 0.0446], ["Si", 0.1251, 0.866, 0.0428], ["Si", 0.3816, 0.6124, 0.0417], ["Si", 0.6276, 0.3692, 0.0426], ["Si", 0.8835, 0.1137, 0.0404], ["Si", 0.6291, 0.8748, 0.0372], ["Si", 0.8662, 0.6243, 0.0498], ["Si", 0.0268, 0.2175, 0.9946], ["Si", 0.2345, 0.0113, 0.0], ["Si", 0.9688, 0.7521, 0.0007], ["Si", 0.2564, 0.4813, 0.9928], ["Si", 0.4742, 0.2662, 0.9978], ["Si", 0.782, 0.9778, 0.9913], ["Si", 0.5289, 0.7194, 0.9936], ["Si", 0.7366, 0.5179, 0.0016], ["O", 0.4892, 0.2113, 0.9459], ["O", 0.4942, 0.486, 0.6443], ["Sc", 0.6105, 0.1224, 0.9048], ["Sc", 0.5187, 0.8078, 0.7535], ["O", 0.7602, 0.2873, 0.5893], ["O", 0.4121, 0.2606, 0.6233], ["Sc", 0.5852, 0.3451, 0.617], ["O", 0.7311, 0.7612, 0.6636], ["O", 0.8084, 0.472, 0.9566], ["O", 0.9848, 0.7663, 0.8432], ["O", 0.3176, 0.6913, 0.8684], ["O", 0.657, 0.4986, 0.7304], ["Sc", 0.3607, 0.8916, 0.549], ["Sc", 0.3331, 0.1001, 0.6419], ["O", 0.9244, 0.0536, 0.7227], ["O", 0.3432, 0.8489, 0.7184], ["O", 0.2276, 0.9467, 0.8414], ["O", 0.1346, 0.636, 0.4664], ["Sc", 0.0885, 0.9036, 0.6306], ["O", 0.5422, 0.1612, 0.8427], ["Sc", 0.6099, 0.5488, 0.7902], ["Sc", 0.6798, 0.2821, 0.8212], ["O", 0.483, 0.6915, 0.697], ["O", 0.0982, 0.2066, 0.7506], ["Sc", 0.9996, 0.4708, 0.9392], ["O", 0.3444, 0.4185, 0.729], ["Sc", 0.1576, 0.0039, 0.9029], ["O", 0.4099, 0.1353, 0.7086], ["O", 0.7314, 0.2598, 0.8858], ["O", 0.9326, 0.5739, 0.7721], ["Sc", 0.6628, 0.8873, 0.6152], ["O", 0.6333, 0.6127, 0.9807], ["Sc", 0.774, 0.3593, 0.7083], ["Sc", 0.7473, 0.5274, 0.8911], ["O", 0.9065, 0.2704, 0.6667], ["O", 0.0151, 0.034, 0.5058], ["O", 0.8966, 0.8079, 0.7576], ["O", 0.7923, 0.0984, 0.8239], ["O", 0.7203, 0.7426, 0.4973], ["Sc", 0.8583, 0.8692, 0.5407], ["O", 0.9699, 0.2643, 0.947], ["O", 0.8797, 0.8637, 0.9765], ["Sc", 0.0342, 0.6861, 0.7334], ["O", 0.5552, 0.9477, 0.8693], ["O", 0.1324, 0.8165, 0.9072], ["O", 0.9908, 0.5477, 0.5976], ["O", 0.433, 0.6295, 0.7851], ["Sc", 0.8912, 0.6907, 0.6227], ["Sc", 0.8972, 0.1663, 0.8897], ["O", 0.9757, 0.0019, 0.8986], ["O", 0.179, 0.4068, 0.9466], ["O", 0.16, 0.5638, 0.7032], ["O", 0.9904, 0.6679, 0.9555], ["O", 0.7889, 0.3082, 0.4866], ["O", 0.7629, 0.9947, 0.5732], ["O", 0.3063, 0.3857, 0.8636], ["O", 0.2717, 0.4242, 0.5803], ["O", 0.9401, 0.4889, 0.88], ["Sc", 0.3571, 0.274, 0.5539], ["O", 0.7372, 0.0447, 0.9458], ["O", 0.2495, 0.6133, 0.9662], ["O", 0.1381, 0.1194, 0.9778], ["O", 0.5641, 0.5745, 0.8703], ["Sc", 0.845, 0.7107, 0.8078], ["O", 0.6737, 0.5148, 0.5762], ["O", 0.2667, 0.8673, 0.6109], ["O", 0.9865, 0.792, 0.6729], ["O", 0.7543, 0.4802, 0.8265], ["Sc", 0.4462, 0.2799, 0.7591], ["Sc", 0.0962, 0.1467, 0.5525], ["Sc", 0.8259, 0.1278, 0.6167], ["O", 0.6478, 0.745, 0.8036], ["O", 0.3203, 0.1717, 0.7916], ["Sc", 0.2946, 0.7549, 0.932], ["O", 0.1805, 0.7192, 0.7719], ["Sc", 0.4033, 0.8184, 0.6522], ["O", 0.258, 0.1549, 0.883], ["O", 0.2743, 0.1001, 0.5745], ["O", 0.7577, 0.7541, 0.5801], ["O", 0.7682, 0.7161, 0.8878], ["O", 0.1858, 0.2912, 0.6684], ["O", 0.4924, 0.9777, 0.6464], ["O", 0.8788, 0.8813, 0.4686], ["O", 0.3754, 0.3786, 0.9823], ["O", 0.2099, 0.2445, 0.5042], ["O", 0.1916, 0.0259, 0.6803], ["Sc", 0.6318, 0.0227, 0.803], ["O", 0.1299, 0.421, 0.7956], ["Sc", 0.3112, 0.3009, 0.9194], ["Sc", 0.2978, 0.0219, 0.741], ["O", 0.9898, 0.4789, 0.5008], ["Sc", 0.631, 0.59, 0.6729], ["Sc", 0.8923, 0.3947, 0.6157], ["O", 0.6342, 0.126, 0.4646], ["Sc", 0.096, 0.4602, 0.5547], ["O", 0.2833, 0.7901, 0.5044], ["Sc", 0.1855, 0.2668, 0.8248], ["Sc", 0.3842, 0.0479, 0.8409], ["Sc", 0.5913, 0.7636, 0.8766], ["Sc", 0.1631, 0.3883, 0.7296], ["O", 0.5623, 0.5252, 0.4965], ["O", 0.5316, 0.3017, 0.5521], ["O", 0.7414, 0.0154, 0.6586], ["O", 0.2853, 0.9477, 0.9538], ["Sc", 0.9467, 0.8101, 0.9056], ["O", 0.6499, 0.2571, 0.6737], ["O", 0.0139, 0.0696, 0.6156], ["Sc", 0.0546, 0.1577, 0.6849], ["O", 0.5233, 0.3949, 0.8057], ["O", 0.9855, 0.82, 0.5841], ["Sc", 0.9446, 0.4314, 0.8138], ["Sc", 0.3961, 0.5362, 0.8444], ["Sc", 0.6188, 0.663, 0.5462], ["Sc", 0.1706, 0.7754, 0.8369], ["O", 0.4495, 0.9602, 0.7865], ["O", 0.6555, 0.9329, 0.7383], ["Sc", 0.3173, 0.4049, 0.6455], ["O", 0.3779, 0.3774, 0.4711], ["O", 0.006, 0.2361, 0.8396], ["Sc", 0.9314, 0.1507, 0.7791], ["O", 0.0273, 0.3009, 0.5748], ["O", 0.842, 0.3114, 0.7708], ["O", 0.6131, 0.1779, 0.7607], ["O", 0.4651, 0.982, 0.5035], ["O", 0.4881, 0.7635, 0.9429], ["Sc", 0.5977, 0.0906, 0.6976], ["Sc", 0.8275, 0.896, 0.7062], ["Sc", 0.3148, 0.6329, 0.7343], ["O", 0.5036, 0.7883, 0.5846], ["O", 0.7975, 0.4984, 0.6596], ["Sc", 0.6793, 0.3846, 0.5291]]}, "structure_after_r2scan": {"lattice_angstrom": [[10.88, 0.0, 0.0], [0.0, 10.88, 0.0], [0.0, 0.0, 30.154]], "sites_fractional": [["Si", 0.9843, 0.9857, 0.4549], ["Si", 0.2658, 0.2832, 0.4552], ["Si", 0.0279, 0.5302, 0.4531], ["Si", 0.2399, 0.7369, 0.4549], ["Si", 0.519, 0.0255, 0.4568], ["Si", 0.7313, 0.2255, 0.4461], ["Si", 0.4878, 0.4774, 0.4539], ["Si", 0.7696, 0.7764, 0.449], ["Si", 0.1264, 0.3834, 0.4076], ["Si", 0.372, 0.1302, 0.4117], ["Si", 0.1302, 0.879, 0.4101], ["Si", 0.3813, 0.6266, 0.4102], ["Si", 0.6208, 0.3707, 0.4048], ["Si", 0.8799, 0.1217, 0.406], ["Si", 0.6214, 0.8829, 0.4081], ["Si", 0.8766, 0.6269, 0.4082], ["Si", 0.0034, 0.2525, 0.3621], ["Si", 0.2517, 0.0036, 0.3633], ["Si", 0.0025, 0.7532, 0.3624], ["Si", 0.2549, 0.5038, 0.3618], ["Si", 0.4949, 0.2473, 0.3609], ["Si", 0.7509, 1.0, 0.3607], ["Si", 0.5018, 0.7511, 0.3625], ["Si", 0.7502, 0.5006, 0.3622], ["Si", 0.125, 0.125, 0.3157], ["Si", 0.375, 0.375, 0.3157], ["Si", 0.125, 0.625, 0.3157], ["Si", 0.375, 0.875, 0.3157], ["Si", 0.625, 0.125, 0.3157], ["Si", 0.875, 0.375, 0.3157], ["Si", 0.625, 0.625, 0.3157], ["Si", 0.875, 0.875, 0.3157], ["Si", 0.0, 0.0, 0.2706], ["Si", 0.25, 0.25, 0.2706], ["Si", 0.0, 0.5, 0.2706], ["Si", 0.25, 0.75, 0.2706], ["Si", 0.5, 0.0, 0.2706], ["Si", 0.75, 0.25, 0.2706], ["Si", 0.5, 0.5, 0.2706], ["Si", 0.75, 0.75, 0.2706], ["Si", 0.125, 0.375, 0.2255], ["Si", 0.375, 0.125, 0.2255], ["Si", 0.125, 0.875, 0.2255], ["Si", 0.375, 0.625, 0.2255], ["Si", 0.625, 0.375, 0.2255], ["Si", 0.875, 0.125, 0.2255], ["Si", 0.625, 0.875, 0.2255], ["Si", 0.875, 0.625, 0.2255], ["Si", 0.0, 0.25, 0.1804], ["Si", 0.25, 0.0, 0.1804], ["Si", 0.0, 0.75, 0.1804], ["Si", 0.25, 0.5, 0.1804], ["Si", 0.5, 0.25, 0.1804], ["Si", 0.75, 0.0, 0.1804], ["Si", 0.5, 0.75, 0.1804], ["Si", 0.75, 0.5, 0.1804], ["Si", 0.125, 0.125, 0.1353], ["Si", 0.375, 0.375, 0.1353], ["Si", 0.125, 0.625, 0.1353], ["Si", 0.375, 0.875, 0.1353], ["Si", 0.625, 0.125, 0.1353], ["Si", 0.875, 0.375, 0.1353], ["Si", 0.625, 0.625, 0.1353], ["Si", 0.875, 0.875, 0.1353], ["Si", 0.0016, 0.9961, 0.0891], ["Si", 0.2456, 0.2536, 0.0894], ["Si", 0.0001, 0.4974, 0.0901], ["Si", 0.254, 0.7458, 0.0878], ["Si", 0.5006, 0.9998, 0.0874], ["Si", 0.7534, 0.2453, 0.0873], ["Si", 0.5029, 0.4982, 0.0896], ["Si", 0.7425, 0.7564, 0.0908], ["Si", 0.1198, 0.3756, 0.0413], ["Si", 0.3703, 0.1282, 0.0438], ["Si", 0.12, 0.8655, 0.0419], ["Si", 0.3769, 0.6153, 0.0425], ["Si", 0.625, 0.3694, 0.042], ["Si", 0.8796, 0.1172, 0.0409], ["Si", 0.6238, 0.8741, 0.039], ["Si", 0.865, 0.623, 0.05], ["Si", 0.0209, 0.2216, 0.9942], ["Si", 0.2301, 0.0145, 0.0003], ["Si", 0.9637, 0.7522, 0.0007], ["Si", 0.2537, 0.4877, 0.9924], ["Si", 0.4711, 0.2738, 0.9974], ["Si", 0.7727, 0.9785, 0.9941], ["Si", 0.5235, 0.7199, 0.995], ["Si", 0.7328, 0.519, 0.0015], ["O", 0.4854, 0.2179, 0.9461], ["O", 0.4966, 0.4883, 0.6415], ["Sc", 0.6067, 0.1264, 0.9058], ["Sc", 0.5141, 0.8133, 0.755], ["O", 0.7402, 0.2733, 0.589], ["O", 0.4003, 0.2558, 0.6262], ["Sc", 0.573, 0.3343, 0.6182], ["O", 0.7266, 0.7648, 0.6641], ["O", 0.8026, 0.4762, 0.9558], ["O", 0.9761, 0.777, 0.8446], ["O", 0.3076, 0.6983, 0.8699], ["O", 0.6539, 0.5025, 0.7312], ["Sc", 0.3698, 0.8834, 0.5479], ["Sc", 0.3314, 0.0862, 0.6404], ["O", 0.9165, 0.0601, 0.7217], ["O", 0.3361, 0.8516, 0.7153], ["O", 0.217, 0.9601, 0.8425], ["O", 0.1328, 0.635, 0.4649], ["Sc", 0.0896, 0.9048, 0.632], ["O", 0.535, 0.166, 0.8443], ["Sc", 0.6004, 0.553, 0.7905], ["Sc", 0.6699, 0.288, 0.8197], ["O", 0.4859, 0.6976, 0.6983], ["O", 0.0864, 0.2211, 0.749], ["Sc", 0.9927, 0.474, 0.9393], ["O", 0.3402, 0.4082, 0.7224], ["Sc", 0.1488, 0.0133, 0.9049], ["O", 0.4067, 0.1275, 0.7077], ["O", 0.7239, 0.2679, 0.8866], ["O", 0.9278, 0.5852, 0.7761], ["Sc", 0.6639, 0.8885, 0.6141], ["O", 0.6308, 0.6175, 0.9824], ["Sc", 0.7679, 0.361, 0.7074], ["Sc", 0.7392, 0.5256, 0.8915], ["O", 0.891, 0.2709, 0.6625], ["O", 0.0149, 0.0264, 0.5064], ["O", 0.8826, 0.8141, 0.759], ["O", 0.7869, 0.1026, 0.8247], ["O", 0.7239, 0.7415, 0.4989], ["Sc", 0.8626, 0.8629, 0.5408], ["O", 0.9644, 0.2705, 0.9465], ["O", 0.8726, 0.8652, 0.9789], ["Sc", 0.0234, 0.7, 0.7364], ["O", 0.5543, 0.9514, 0.8693], ["O", 0.1246, 0.8274, 0.9086], ["O", 0.9828, 0.5451, 0.5998], ["O", 0.4227, 0.6387, 0.7852], ["Sc", 0.8909, 0.6918, 0.6254], ["Sc", 0.8895, 0.1759, 0.8886], ["O", 0.9653, 0.0113, 0.9006], ["O", 0.1741, 0.4117, 0.9477], ["O", 0.1544, 0.5802, 0.708], ["O", 0.9812, 0.6711, 0.955], ["O", 0.7899, 0.2959, 0.4878], ["O", 0.769, 0.991, 0.5716], ["O", 0.3007, 0.3945, 0.8639], ["O", 0.2585, 0.4224, 0.5824], ["O", 0.9318, 0.4909, 0.8798], ["Sc", 0.3441, 0.2758, 0.556], ["O", 0.7247, 0.042, 0.9483], ["O", 0.2392, 0.6208, 0.9666], ["O", 0.1306, 0.119, 0.9779], ["O", 0.5529, 0.5801, 0.8707], ["Sc", 0.8341, 0.7168, 0.8104], ["O", 0.7067, 0.5033, 0.5736], ["O", 0.2725, 0.8753, 0.613], ["O", 0.9835, 0.798, 0.6752], ["O", 0.744, 0.4792, 0.8267], ["Sc", 0.4411, 0.2794, 0.7554], ["Sc", 0.0885, 0.1448, 0.5523], ["Sc", 0.8285, 0.1266, 0.6145], ["O", 0.6393, 0.7495, 0.8043], ["O", 0.313, 0.1769, 0.7907], ["Sc", 0.2879, 0.7621, 0.9332], ["O", 0.1695, 0.7475, 0.7731], ["Sc", 0.4117, 0.8148, 0.6505], ["O", 0.2524, 0.1642, 0.8841], ["O", 0.2631, 0.1067, 0.576], ["O", 0.7611, 0.7502, 0.5808], ["O", 0.7619, 0.7176, 0.8866], ["O", 0.1611, 0.3158, 0.6691], ["O", 0.4956, 0.9766, 0.645], ["O", 0.8794, 0.8762, 0.4672], ["O", 0.3757, 0.3877, 0.9816], ["O", 0.2088, 0.2465, 0.5045], ["O", 0.1855, 0.036, 0.6802], ["Sc", 0.6283, 0.0255, 0.8036], ["O", 0.127, 0.4296, 0.7967], ["Sc", 0.3085, 0.3078, 0.9198], ["Sc", 0.2916, 0.0218, 0.7403], ["O", 0.9935, 0.4795, 0.5012], ["Sc", 0.6269, 0.5926, 0.6743], ["Sc", 0.867, 0.402, 0.6114], ["O", 0.6296, 0.1258, 0.4658], ["Sc", 0.0867, 0.4548, 0.5568], ["O", 0.2902, 0.7844, 0.503], ["Sc", 0.1844, 0.2765, 0.8264], ["Sc", 0.378, 0.0565, 0.8405], ["Sc", 0.5844, 0.7678, 0.8793], ["Sc", 0.1586, 0.3982, 0.73], ["O", 0.5649, 0.5205, 0.4983], ["O", 0.5193, 0.3028, 0.5529], ["O", 0.736, 0.0201, 0.6577], ["O", 0.2827, 0.9545, 0.9542], ["Sc", 0.9367, 0.8177, 0.9067], ["O", 0.6327, 0.2641, 0.6776], ["O", 0.0115, 0.0699, 0.6149], ["Sc", 0.046, 0.1707, 0.6838], ["O", 0.5133, 0.3946, 0.8027], ["O", 0.9903, 0.8164, 0.5859], ["Sc", 0.9413, 0.4352, 0.814], ["Sc", 0.3853, 0.5471, 0.8451], ["Sc", 0.6301, 0.6517, 0.5468], ["Sc", 0.1616, 0.7877, 0.8391], ["O", 0.438, 0.9608, 0.7864], ["O", 0.6474, 0.9403, 0.7391], ["Sc", 0.3147, 0.4062, 0.6483], ["O", 0.3771, 0.3808, 0.4713], ["O", 0.0006, 0.242, 0.8399], ["Sc", 0.9258, 0.1546, 0.7783], ["O", 0.0046, 0.2983, 0.5724], ["O", 0.8364, 0.3148, 0.7702], ["O", 0.6073, 0.1802, 0.7621], ["O", 0.4671, 0.9792, 0.5046], ["O", 0.4814, 0.7647, 0.9446], ["Sc", 0.5938, 0.0904, 0.6981], ["Sc", 0.822, 0.9021, 0.7065], ["Sc", 0.3011, 0.6633, 0.7355], ["O", 0.5074, 0.7833, 0.5842], ["O", 0.7938, 0.5039, 0.6612], ["Sc", 0.6747, 0.3688, 0.5296]]}, "definitions": "The barrier for holes is the channel's valence edge less the insulator's, and that for electrons is the insulator's conduction edge less the channel's. By our own rule, the glass's valence edge passes over one filled level for every 20 anions, which in oxides usually puts it 0.2 to 0.7 eV under the highest, and with nitrogen can put it further. Its conduction edge passes over up to as many empty levels that are spread over fewer than ten atoms.", "run_times": ["r²SCAN and HSE06 on the channel's crystal in our DFT code (8 atoms): 26 s on 16 vCPUs (Intel Xeon).", "melt, quench and vibrations of the glass with PET-MAD, 6 runs (105 atoms): 959 to 2,937 s each on 4 vCPUs (AMD EPYC, Intel Xeon).", "r²SCAN relaxation of the glass in our DFT code, 6 runs (105 atoms): 75 to 466 s each on 16 vCPUs (AMD EPYC, Intel Xeon).", "levels of the glass in our DFT code, once with HSE06 and twice with dielectric-dependent PBE0, 6 runs (105 atoms): 253 to 497 s each on 16 vCPUs (AMD EPYC).", "melt and quench of the insulator on the channel with PET-MAD, 4 runs (219 atoms): 608 to 1,279 s each on 16 vCPUs (AMD EPYC, Intel Xeon).", "r²SCAN dynamics of the stack in our DFT code, 156 runs (219 atoms): 483 to 2,790 s each on 16 vCPUs (AMD EPYC, Intel Xeon).", "r²SCAN relaxation of the stack in our DFT code, 8 runs (219 atoms): 92 to 336 s each on 16 vCPUs (AMD EPYC)."]}